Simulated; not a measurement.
{"formula": "PdCu2Au2", "space_group": "Cmc2_1", "property": "electric field gradients and quadrupole couplings", "method": {"name": "r²SCAN", "program": "our DFT code", "known_error": "These runs use's own PAW data, which differ from the ground state's."}, "notes": ["The gradients are for atoms at rest. Vzz is the tensor's principal value of largest size. A coupling is the size of eQVzz/h, for the isotope's tabulated quadrupole moment Q (Stone, IAEA, INDC(NDS)-0833, 2021). A site's number counts its element's sites in the structure's order.", "Spin–orbit coupling is left out, which can move the gradients at and beside Au. In our tests it moved some heavy elements' by next to nothing, and Bi's in Bi₂Se₃ by over half.", "At Pd, Cu1 and Cu2, a coarser mesh of k-points may change the gradient by up to a quarter, or by 0.04 × 10²¹ V/m² where it is small."], "caution": "Some of these results are doubtful; see the notes after them.", "values": {"sites": {"Pd": {"Vzz_1e21_V_per_m2": -1.38, "asymmetry": 0.64, "isotope": "105Pd", "quadrupole_coupling_size_MHz": 22.0, "highest_NQR_line_MHz": 6.19}, "Cu1": {"Vzz_1e21_V_per_m2": -1.43, "asymmetry": 0.14, "isotope": "63Cu", "quadrupole_coupling_size_MHz": 7.59, "highest_NQR_line_MHz": 3.81}, "Cu2": {"Vzz_1e21_V_per_m2": 1.67, "asymmetry": 0.46, "isotope": "63Cu", "quadrupole_coupling_size_MHz": 8.9, "highest_NQR_line_MHz": 4.61}, "Au1": {"Vzz_1e21_V_per_m2": -9.91, "asymmetry": 0.88, "Vzz_axis": "at 57° to its shortest bond (to Cu)", "isotope": "197Au", "quadrupole_coupling_size_MHz": 131, "highest_NQR_line_MHz": 73.5}, "Au2": {"Vzz_1e21_V_per_m2": -7.78, "asymmetry": 0.17, "Vzz_axis": "at 53° to its shortest bond (to Cu)", "isotope": "197Au", "quadrupole_coupling_size_MHz": 103, "highest_NQR_line_MHz": 51.7}}}, "structure": {"cell": {"a": 4.138, "b": 13.465, "c": 5.332}, "sites": [["Pd", "4a", 0, 0.1032, 0], ["Cu", "4a", 0, 0.1074, 0.4963], ["Cu", "4a", 0, 0.3135, 0.75], ["Au", "4a", 0, 0.2929, 0.2469], ["Au", "4a", 0, 0.5023, 0.7419]], "relaxed_in": "r²SCAN", "starting_structure": "a calculated one from the Alexandria database"}, "ground_state": {"method": "r²SCAN", "program": "our DFT code", "energy_above_hull_meV_per_atom": 64, "magnetic_order": "none"}, "notes_on_the_results": {"notes": ["By Löwdin's projections in our DFT code, Au1's d orbitals hold 9.77 electrons, and dxy + dx²−y² − (dxz + dyz)/2 − dz² is +0.01, with z along the axis of Vzz; Au2's d orbitals hold 9.74 electrons, and dxy + dx²−y² − (dxz + dyz)/2 − dz² is +0.02, with z along the axis of Vzz. These counts move charge from anions to cations, so they compare only between sites with like neighbours, and to about 0.03 electron. A positive imbalance makes Vzz more positive, but uneven p orbitals, which aren't counted, often outweigh it.", "The gradient at Pd is what is left of large parts that cancel. In our repeats of gradients over 0.3 × 10²¹ V/m² that passed our other checks, our DFT code's and VASP's sizes differed by over a quarter at 3 of 36 sites of Pd.", "The gradient at Au1 and Au2 is less sure than the known error says. Those of linear gold(I) were 11 to 38% too small, and those of square-planar gold(III) up to 1.9 mm/s off, most of all where the measured one is near zero.", "Where the asymmetry is near 1, Vzz's sign and axis say little."]}, "run_times": {"this_property": ["Our DFT code, r²SCAN single point with electric field gradients (10 atoms, 2,560 k-points): 90 s on 16 vCPUs (Intel Xeon).", "Our DFT code, r²SCAN single point with electric field gradients on a coarser k-mesh as a check (10 atoms, 1,200 k-points): 1.9 min on 4 vCPUs (Intel Xeon).", "Our DFT code, r²SCAN single point (10 atoms, 576 k-points): 76 s on 4 vCPUs (Intel Xeon).", "Together these used 36 vCPU-minutes."]}}